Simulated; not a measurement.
{"material": "amorphous Al₄₅Sr₂₇Si₂₃Ba₅ oxynitride with 32% N", "nominal_atomic_percent": {"Al": 19.96, "Ba": 2.22, "N": 17.8, "O": 37.84, "Si": 10.2, "Sr": 11.98}, "how_its_cells_were_made": "The learned potential PET-MAD-S 1.6 cooled 6 melts of about 100 atoms (starting temperature 3800 to 4400 K) at 83 to 96 K/ps, with its pressure corrected to DFT's, to 45% of their starting temperature, and then to 300 K in a few ps. VASP, in r²SCAN+rVV10 without spin, then relaxed each glass's atoms and volume at 0 K. Springs kept the hot anions from pairing. So fast a quench leaves more disorder than a real glass has, and the composition may really crystallise or unmix.", "cell": "Number 3 of 6. One cell's values scatter about the glass's.", "atoms_in_the_cell": {"Al": 20, "Ba": 3, "N": 18, "O": 38, "Si": 10, "Sr": 12}, "structure": {"method": "A learned potential's quench, last relaxed in r²SCAN+rVV10 by our DFT code.", "cubic_cell_side_angstrom": 11.211, "positions_angstrom": {"Al": [[8.17, 2.68, 5.2], [10.15, 5.16, 6.24], [2.32, 5.83, 9.94], [11.16, 6.39, 0.37], [10.95, 2.42, 4.69], [5.02, 4.85, 5.08], [5.04, 3.97, 2.27], [2.87, 6.19, 1.68], [2.41, 6.94, 4.61], [8.98, 7.7, 7.89], [6.65, 10.51, 0.0], [9.09, 8.88, 10.8], [0.25, 5.09, 3.17], [1.61, 0.27, 0.58], [8.6, 10.7, 8.47], [5.04, 1.81, 4.74], [5.44, 4.9, 9.96], [3.81, 10.92, 6.89], [5.59, 7.62, 1.08], [2.22, 3.14, 2.13]], "Ba": [[6.12, 1.74, 7.86], [8.15, 6.11, 3.69], [0.44, 8.89, 2.41]], "N": [[8.73, 6.17, 6.83], [9.18, 0.97, 7.59], [8.39, 7.61, 9.69], [7.91, 3.47, 6.98], [6.84, 10.65, 9.31], [0.88, 3.32, 3.38], [8.23, 9.98, 0.83], [5.59, 0.84, 0.63], [10.15, 3.21, 8.97], [6.1, 6.31, 11.09], [3.39, 4.42, 1.65], [1.76, 6.59, 0.27], [1.4, 7.44, 6.06], [2.77, 1.58, 1.29], [8.02, 9.27, 7.33], [0.3, 5.31, 7.5], [6.81, 5.46, 8.79], [5.5, 3.1, 10.03]], "O": [[9.81, 10.14, 9.66], [1.07, 1.69, 5.63], [6.13, 5.52, 6.24], [9.23, 8.75, 3.21], [8.29, 3.69, 3.82], [1.49, 4.26, 9.58], [2.25, 9.9, 0.33], [4.1, 0.44, 5.34], [4.01, 10.89, 2.64], [4.42, 3.25, 5.55], [1.16, 0.76, 10.14], [4.78, 2.16, 2.97], [5.65, 4.98, 3.51], [6.73, 1.64, 5.05], [3.58, 0.77, 8.24], [3.88, 5.39, 9.32], [7.92, 2.05, 11.13], [5.52, 9.19, 0.28], [2.7, 8.76, 4.46], [9.48, 1.47, 4.5], [10.76, 7.99, 7.92], [10.57, 5.57, 10.13], [1.69, 6.29, 3.15], [10.49, 8.05, 0.29], [6.41, 3.43, 1.32], [0.26, 0.18, 1.69], [2.33, 9.91, 6.94], [5.16, 9.78, 7.21], [6.84, 8.04, 2.33], [0.42, 9.98, 5.13], [10.26, 3.31, 6.18], [7.25, 10.42, 3.37], [3.58, 5.86, 5.32], [5.86, 8.06, 8.84], [4.16, 7.32, 2.07], [10.5, 5.55, 1.77], [1.94, 7.1, 8.68], [10.68, 5.54, 4.64]], "Si": [[6.31, 2.35, 0.07], [1.61, 9.07, 5.71], [4.31, 0.98, 1.79], [7.94, 9.31, 2.39], [6.87, 6.94, 9.69], [11.18, 4.53, 9.02], [0.75, 6.94, 7.53], [9.35, 2.66, 7.6], [6.51, 9.43, 8.13], [7.43, 5.14, 7.22]], "Sr": [[0.64, 0.58, 7.71], [10.05, 1.02, 10.93], [9.06, 10.39, 5.18], [5.07, 9.23, 3.74], [3.06, 2.5, 10.03], [7.76, 1.55, 2.6], [4.25, 6.92, 7.47], [4.0, 10.1, 10.01], [1.95, 0.38, 3.81], [0.82, 8.96, 9.93], [2.07, 3.83, 6.01], [8.45, 4.56, 10.84]]}}, "density": {"method": "The volume that VASP's r²SCAN+rVV10 gave after the learned potential's quench.", "known_error": "It was 4% from the measured density (root mean square) in 45 oxide glasses and dense films.", "g_per_cm3": 3.7}, "thermal_conductivity": {"method": "Calculated by the harmonic theory of Allen and Feldman, in r²SCAN+rVV10 without spin, by our plane-wave PAW DFT code. That relaxed the cell's atoms again at its volume, to 0.003 eV/Å, and found its force constants by perturbation theory, at 500 eV and Γ. They were interpolated to 4×4×4 wavevectors, with the long-ranged forces of the Born charges. A mode's diffusivity sums its couplings to the others by the heat flux, and we gave that sum's delta function a Gaussian's standard deviation of 1.3 meV, which is four spacings of the lower half of the modes. The modes have Bose–Einstein statistics, and the structure is frozen at every temperature. Anharmonicity, the long free paths of sound waves, any electrons' heat and a film's interfaces are left out.", "known_error": "It usually reads low, and it failed its check on films. For about 55 bulk oxide glasses at room temperature, it gave a median 0.8 of the measured value, and 0.65 to 1.1 for eight in ten. About a quarter of those were measured as diffusivities, which we multiplied by our own heat capacities. For 19 oxide and nitride films the median was 0.8 too, but that range was 0.5 to 1.6, and it predicted the changes between one laboratory's films no better than assuming none. In–Zn and In–Ga–Zn oxides read 0.45 to 0.75, and no oxide of Hf or Zr could be checked. Other temperatures are nearly unchecked, and the cold values can be much lower still, as Si₃N₄'s was at 100 K.", "at_300_k_w_per_m_k": 0.787, "along_x_y_and_z_at_300_k_w_per_m_k": [0.824, 0.761, 0.776], "by_temperature_w_per_m_k": {"100 K": 0.375, "150 K": 0.534, "200 K": 0.648, "250 K": 0.728, "300 K": 0.787, "400 K": 0.863, "500 K": 0.908, "600 K": 0.935}}, "dielectric_response": {"method": "Perturbation theory in r²SCAN+rVV10 by our DFT code, on a shifted 2×2×2 mesh, with the ions' part from the harmonic modes at Γ. One soft mode can dominate that part in a cell.", "known_error": "These weren't themselves checked against measurements. In 356 oxide cells both constants were a median 2% above those of a method in VASP, whose static constant erred by about 25% against measured oxides. That one was 1.6 to 1.8 times too high for five of nine films with much La or Zr, and only 0.4 to 0.6 of the four highest measured constants, those of Nb₂O₅, SrTa₂O₆, LaLuO₃ and a bismuth borate.", "electronic_dielectric_constant": 3.25, "static_dielectric_constant": 11.8, "mean_born_charges_e": {"Al": 2.52, "Ba": 2.64, "N": -2.26, "O": -2.01, "Si": 2.87, "Sr": 2.48}}, "run_times": ["r²SCAN+rVV10 relaxation, perturbation theory with a field and Allen–Feldman sums in our DFT code (101 atoms): 461 s on 16 vCPUs (AMD EPYC)."]}